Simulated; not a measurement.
{"material": "amorphous Si₆₆Al₃₄ oxide", "nominal_atomic_percent": {"Al": 12.01, "O": 64.66, "Si": 23.32}, "how_its_cells_were_made": "The learned potential PET-MAD-S 1.6 cooled 6 melts of about 100 atoms (starting temperature 4100 to 4400 K) at 90 to 97 K/ps, with its pressure corrected to DFT's, to 45% of their starting temperature, and then to 300 K in a few ps. VASP, in r²SCAN+rVV10 without spin, then relaxed each glass's atoms and volume at 0 K. Springs kept the hot anions from pairing. So fast a quench leaves more disorder than a real glass has, and the composition may really crystallise or unmix.", "cell": "Number 6 of 6. One cell's values scatter about the glass's.", "atoms_in_the_cell": {"Al": 12, "O": 64, "Si": 23}, "structure": {"method": "A learned potential's quench, last relaxed in r²SCAN+rVV10 by our DFT code.", "cubic_cell_side_angstrom": 11.057, "positions_angstrom": {"Al": [[8.74, 2.9, 5.49], [6.84, 0.95, 5.73], [4.99, 10.7, 10.97], [2.14, 1.34, 1.12], [0.46, 10.69, 3.57], [3.03, 5.93, 4.41], [7.42, 9.4, 1.43], [5.14, 7.39, 5.51], [7.87, 8.8, 4.65], [10.85, 0.73, 6.8], [5.49, 7.7, 0.69], [6.31, 3.86, 7.43]], "O": [[8.11, 10.53, 8.71], [7.79, 7.02, 4.41], [0.87, 9.0, 3.63], [2.19, 3.59, 7.43], [9.8, 7.34, 10.4], [7.41, 7.72, 0.77], [8.32, 5.38, 0.18], [7.68, 10.26, 6.04], [10.42, 10.59, 9.94], [3.39, 5.16, 9.42], [3.31, 7.43, 5.51], [7.26, 5.34, 7.4], [7.23, 7.01, 9.42], [7.81, 1.17, 1.89], [3.93, 10.32, 5.71], [10.88, 5.23, 0.52], [10.09, 0.33, 2.97], [5.69, 9.48, 1.01], [4.33, 3.17, 0.07], [5.39, 6.73, 2.08], [6.9, 3.14, 0.39], [5.89, 8.8, 4.7], [2.48, 2.82, 1.86], [4.56, 4.24, 2.54], [2.99, 8.63, 7.86], [3.52, 1.86, 5.87], [5.76, 1.06, 10.48], [9.32, 3.24, 1.35], [5.86, 0.42, 4.34], [5.69, 7.34, 7.13], [2.87, 5.25, 0.85], [4.07, 9.88, 3.2], [0.19, 7.62, 1.49], [1.14, 1.29, 10.82], [5.92, 3.28, 8.98], [7.12, 2.74, 6.28], [4.87, 5.97, 4.43], [4.5, 9.72, 9.67], [8.95, 4.5, 4.91], [8.72, 1.49, 10.45], [9.63, 8.82, 4.89], [9.97, 2.07, 6.32], [2.48, 8.72, 1.61], [0.7, 0.92, 8.2], [2.71, 4.31, 4.9], [10.06, 10.0, 7.12], [8.19, 8.07, 7.34], [8.21, 1.37, 4.49], [3.26, 0.23, 7.98], [2.01, 6.62, 3.23], [6.98, 4.83, 3.26], [9.34, 5.66, 2.61], [5.66, 0.78, 7.03], [4.22, 7.23, 10.71], [1.84, 10.07, 9.72], [3.54, 0.11, 0.9], [0.85, 8.19, 6.34], [8.35, 10.11, 0.25], [7.88, 9.92, 3.11], [2.21, 6.16, 7.35], [1.51, 6.85, 10.35], [4.4, 4.34, 6.96], [0.46, 10.77, 5.38], [1.79, 0.17, 2.51]], "Si": [[0.78, 0.26, 9.65], [3.0, 6.2, 10.62], [5.53, 5.44, 2.99], [5.72, 2.66, 10.44], [2.31, 7.68, 6.8], [8.88, 10.97, 10.1], [4.13, 0.56, 6.69], [1.37, 7.91, 2.55], [3.0, 10.16, 2.08], [10.85, 9.26, 5.78], [8.43, 9.69, 7.38], [8.19, 2.25, 0.73], [9.46, 4.84, 1.22], [3.16, 3.39, 6.11], [3.17, 9.9, 8.83], [8.25, 6.88, 10.67], [3.56, 3.86, 1.32], [0.1, 6.78, 0.11], [4.98, 10.18, 4.48], [7.09, 6.89, 7.79], [8.31, 5.56, 3.89], [3.03, 4.89, 7.92], [8.52, 0.48, 3.16]]}}, "density": {"method": "The volume that VASP's r²SCAN+rVV10 gave after the learned potential's quench.", "known_error": "It was 4% from the measured density (root mean square) in 45 oxide glasses and dense films.", "g_per_cm3": 2.45}, "thermal_conductivity": {"method": "Calculated by the harmonic theory of Allen and Feldman, in r²SCAN+rVV10 without spin, by our plane-wave PAW DFT code. That relaxed the cell's atoms again at its volume, to 0.003 eV/Å, and found its force constants by perturbation theory, at 500 eV and Γ. They were interpolated to 4×4×4 wavevectors, with the long-ranged forces of the Born charges. A mode's diffusivity sums its couplings to the others by the heat flux, and we gave that sum's delta function a Gaussian's standard deviation of 1.5 meV, which is four spacings of the lower half of the modes. The modes have Bose–Einstein statistics, and the structure is frozen at every temperature. Anharmonicity, the long free paths of sound waves, any electrons' heat and a film's interfaces are left out.", "known_error": "It usually reads low, and it failed its check on films. For about 55 bulk oxide glasses at room temperature, it gave a median 0.8 of the measured value, and 0.65 to 1.1 for eight in ten. About a quarter of those were measured as diffusivities, which we multiplied by our own heat capacities. For 19 oxide and nitride films the median was 0.8 too, but that range was 0.5 to 1.6, and it predicted the changes between one laboratory's films no better than assuming none. In–Zn and In–Ga–Zn oxides read 0.45 to 0.75, and no oxide of Hf or Zr could be checked. Other temperatures are nearly unchecked, and the cold values can be much lower still, as Si₃N₄'s was at 100 K.", "at_300_k_w_per_m_k": 0.958, "along_x_y_and_z_at_300_k_w_per_m_k": [0.89, 1.03, 0.955], "by_temperature_w_per_m_k": {"100 K": 0.455, "150 K": 0.648, "200 K": 0.784, "250 K": 0.884, "300 K": 0.958, "400 K": 1.06, "500 K": 1.12, "600 K": 1.16}}, "dielectric_response": {"method": "Perturbation theory in r²SCAN+rVV10 by our DFT code, on a shifted 2×2×2 mesh, with the ions' part from the harmonic modes at Γ. One soft mode can dominate that part in a cell.", "known_error": "These weren't themselves checked against measurements. In 356 oxide cells both constants were a median 2% above those of a method in VASP, whose static constant erred by about 25% against measured oxides. That one was 1.6 to 1.8 times too high for five of nine films with much La or Zr, and only 0.4 to 0.6 of the four highest measured constants, those of Nb₂O₅, SrTa₂O₆, LaLuO₃ and a bismuth borate.", "electronic_dielectric_constant": 2.32, "static_dielectric_constant": 4.99, "mean_born_charges_e": {"Al": 2.69, "O": -1.64, "Si": 3.17}}, "run_times": ["r²SCAN+rVV10 relaxation, perturbation theory with a field and Allen–Feldman sums in our DFT code (99 atoms): 346 s on 16 vCPUs (AMD EPYC)."]}